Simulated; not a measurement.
{"formula": "La10Sn3Te3", "space_group": "P-62m", "property": "relaxed structure and formation energy", "method": {"name": "r²SCAN", "program": "dft", "known_error": "On alloys and other crystals with few anions or none in our tests, it missed measured formation enthalpies by 0.05 eV per atom and volumes by 1.5% on average. Its competing phases and elements may have used any of our builds. Put on one zero, their energies agreed within 0.13 meV per atom in nine of ten, but about one magnetic run in fifty ended in another state."}, "notes": ["A learned potential took the relaxation's first steps, and DFT finished it. No distortion of lower symmetry was looked for, except any that an order of spins or orbitals brings, so the crystal may be unstable against one.", "The values with spin–orbit coupling rest on a further run, with no atom moved and the spins started along c. All the others leave it out.", "The hull is built from a list of measured and predicted phases of these elements, in the same method. Most of those were relaxed by a learned potential and then loosely by DFT, which in a few left the potential's cell as it was.", "The states at the Fermi level are averaged over about 0.1 eV.", "A label such as La1 counts that element's sites, in the structure's order.", "The formation energy is relative to double hcp La, grey Sn and trigonal Te.", "Our list of phases has no other structure of this formula, so none was compared."], "caution": "Some of these results are doubtful; see the notes after them.", "structure": {"cell": {"a": 9.608, "c": 6.684}, "sites": [["La", "3f", 0.2539, 0, 0], ["La", "3g", 0.7466, 0, 0.5], ["La", "4h", "1/3", "2/3", 0.2502], ["Sn", "3f", 0.6159, 0, 0], ["Te", "3g", 0.3827, 0, 0.5]], "relaxed_in": "r²SCAN", "before_relaxation": {"source": "a calculated one from the Alexandria database", "space_group": "P-62m", "cell": {"a": 9.588, "c": 6.654}, "sites": [["La", "3f", 0.2547, 0, 0], ["La", "3g", 0.7455, 0, 0.5], ["La", "4h", "1/3", "2/3", 0.2504], ["Sn", "3f", 0.6148, 0, 0], ["Te", "3g", 0.3822, 0, 0.5]]}}, "values": {"formation_energy_eV_per_atom": -1.09, "energy_above_hull_meV_per_atom": 23, "cohesive_energy_eV_per_atom": 4.58, "band_gap_eV": 0.0, "states_at_fermi_level_per_eV_per_atom": 0.66, "unenhanced_sommerfeld_coefficient_mJ_per_K2_per_mol_of_atoms": 1.56, "density_g_per_cm3": 6.61, "volume_Å3_per_atom": 33.4, "magnetic_order": "ferromagnetic", "kind_of_order_is_decided_in_this_method": true, "net_moment_μB_per_formula_unit": 3.22, "formation_energy_with_spin_orbit_eV_per_atom": -1.089, "band_gap_with_spin_orbit_eV": 0.0, "states_at_fermi_level_with_spin_orbit_per_eV_per_atom": 0.69, "dimensions_of_bonding": 3, "is_polar": false, "nearest_neighbours_Å": {"La–Te": 3.24, "La–Sn": 3.25, "La–La": 3.34}, "neighbours": {"La1": "3 Sn (2 at 3.25 and 1 at 3.48 Å), 2 Te at 3.56 Å and 10 La (4 at 4.01, 4 at 4.14 and 2 at 4.23 Å)", "La2": "3 Te (2 at 3.24 and 1 at 3.50 Å), 2 Sn at 3.57 Å and 10 La (4 at 4.01, 4 at 4.14 and 2 at 4.22 Å)", "La3": "8 La (2 at 3.34 and 6 at 4.01 Å), 3 Sn at 3.42 Å and 3 Te at 3.43 Å", "Sn": "9 La at 3.25 to 3.57 Å", "Te": "9 La at 3.24 to 3.56 Å"}, "lowest_mixture_of_other_formulas": [{"formula": "La3Sn", "space_group": "Pm-3m", "share_of_atoms": 0.5, "formation_energy_eV_per_atom": -0.556, "structure_is_from": "the Materials Project"}, {"formula": "La4SnTe3", "space_group": "I4/mmm", "share_of_atoms": 0.5, "formation_energy_eV_per_atom": -1.669, "structure_is_from": "Alexandria"}], "energy_above_that_mixture_meV_per_atom": 23}, "notes_on_the_results": {"notes": ["Through its 2 Te, La1 shares corners with 16 La (La–Te–La 70 to 139°). Through its 3 Te, La2 shares edges with 4 La, and corners with 16 La (La–Te–La 75 to 141°). Through its 3 Te, La3 shares a face with 1 La, edges with 3 La, and corners with 15 La (La–Te–La 70 to 142°). That count leaves out Sn.", "The relaxed crystal is itself among the listed phases, one from Alexandria.", "DFT often gives a metal weak moments that the real one lacks, so this one's may not be real."]}, "run_times": {"relaxation_and_ground_state": ["The learned potential PET-MAD, first guess at the structure, which DFT may not use (16 atoms): 14 s on 4 vCPUs (Intel Xeon).", "r²SCAN single point, 2 runs (16 atoms): 40 s (96 k-points, light settings) and 2.0 min (36 k-points, spin-polarised) on 4 vCPUs.", "r²SCAN relaxation (16 atoms, 96 k-points, spin-polarised, 6 steps): 3.5 min on 16 vCPUs (AMD EPYC).", "r²SCAN single point, 17 runs (spin-polarised): from 61 s (16 atoms, 96 k-points, light settings) to 16 min (32 atoms, 48 k-points, light settings) on 4 vCPUs, summing to 63 min.", "r²SCAN single point (16 atoms, 288 k-points, spin-polarised): 87 s on 16 vCPUs (Intel Xeon).", "r²SCAN single point (32 atoms, 144 k-points, spin-polarised): 10 s on one H100 GPU.", "r²SCAN single point with band energies (16 atoms, 288 k-points, bands at 68 k-points, spin-polarised): 8.2 min on 4 vCPUs (AMD EPYC).", "r²SCAN single point with density of states (16 atoms, 45 k-points, 360-point k-mesh for the density of states, spin-polarised): 1.9 min on 4 vCPUs (Intel Xeon 6975P-C).", "r²SCAN+SOC single point with density of states (16 atoms, 45 k-points, 360-point k-mesh for the density of states): 11 min on 4 vCPUs (Intel Xeon Platinum 8375C).", "Together these used 7.1 vCPU-hours and 10 s of an H100."]}}